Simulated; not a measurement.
{"formula": "K2Co3(SO4)3(OH)2·2H2O", "space_group": "Cmc2_1", "property": "relaxed structure and formation energy", "method": {"name": "r²SCAN+U (U = 2.3 eV on Co)", "program": "dft", "known_error": "On oxides and halides with a U in our tests, it missed measured formation enthalpies by 0.03 eV per atom and volumes by 1% on average. Its competing phases and elements may have used any of our builds. Put on one zero, their energies agreed within 0.13 meV per atom in nine of ten, but about one magnetic run in fifty ended in another state."}, "notes": ["The hull is built from a list of measured and predicted phases of these elements, in the same method. Most of those were relaxed by a learned potential and then loosely by DFT, which in a few left the potential's cell as it was.", "The energies of the metals with a U, and of O₂, F₂ and Cl₂, each have a shift that is fitted to measured formation enthalpies.", "The formation energy leaves out zero-point energy, which matters with so much hydrogen.", "A label such as Co1 counts that element's sites, in the structure's order.", "The formation energy is relative to bcc K, Co's fitted energy, H₂ molecules, orthorhombic S₈ and O₂'s fitted energy.", "Our list of phases has no other structure of this formula, so none was compared.", "In our tests on oxides, the gap in r²SCAN with a U missed measured ones by 0.5 eV on average, and was about as often too wide as too narrow.", "r²SCAN+U can choose the wrong magnetic order, or give one to a crystal that really has none."], "caution": "Some of these results are doubtful; see the notes after them.", "values": {"formation_energy_eV_per_atom": -1.558, "energy_above_hull_meV_per_atom": 0, "band_gap_eV": 3.65, "gap_is_direct": true, "least_direct_gap_eV": 3.65, "density_g_per_cm3": 3.09, "volume_Å3_per_atom": 10.97, "magnetic_order": "ferrimagnetic", "kind_of_order_is_decided_in_this_method": false, "net_moment_μB_per_formula_unit": 3.0, "dimensions_of_bonding": 3, "is_polar": true, "nearest_neighbours_Å": {"H–O": 0.96, "S–O": 1.47, "Co–O": 2.05, "K–O": 2.85}, "neighbours": {"K": "11 O at 2.85 to 3.49 Å [3 more O at 3.79 to 3.90 Å]", "Co1 and Co2": "6 O at 2.05 to 2.21 Å [CoO₆ octahedron, angles 75 to 101°]", "H1": "1 O at 0.97 Å, facing 1 O at 2.07 Å (O–H···O 162°)", "H2": "1 O at 0.96 Å, facing 2 O at 2.53 Å (O–H···O 151°)", "H3": "1 O at 0.97 Å, facing 1 O at 2.00 Å (O–H···O 171°)", "H4": "1 O at 0.98 Å, facing 1 O at 1.75 Å (O–H···O 169°)", "S1 and S2": "4 O at 1.47 to 1.49 Å", "O1": "1 S at 1.48 Å, 1 Co at 2.21 Å (S–O–Co 115°) and 2 K at 3.49 Å", "O2": "1 S at 1.49 Å and 1 Co at 2.15 Å (S–O–Co 135°)", "O3 and O4": "1 H at 0.96 to 0.97 Å and 3 Co at 2.09 to 2.12 Å", "O5 and O8": "1 S at 1.47 to 1.48 Å, 1 Co at 2.05 to 2.12 Å (S–O–Co 128 to 141°) and 1 K at 2.85 to 2.96 Å", "O6 and O9": "1 S at 1.49 Å, 1 Co at 2.10 to 2.14 Å (S–O–Co 126 to 127°) and 2 K at 2.91 to 3.08 Å", "O7": "2 H at 0.97 and 0.98 Å (106° apart), 1 Co at 2.13 Å and 1 K at 2.87 Å", "O10": "1 S at 1.47 Å and 3 K (1 at 2.85, 1 at 2.97 and 1 at 3.35 Å)"}, "shortest_distances_of_other_pairs_Å": {"Co–Co": 3.07, "K–S": 3.33, "K–Co": 3.96}, "lowest_mixture_of_other_formulas": [{"formula": "CoSO4·H2O", "space_group": "C2/c", "share_of_atoms": 0.6, "formation_energy_eV_per_atom": -1.431, "structure_is_from": "the Materials Project"}, {"formula": "K2SO4", "space_group": "Pnma", "share_of_atoms": 0.233, "formation_energy_eV_per_atom": -2.132, "structure_is_from": "the Materials Project"}, {"formula": "Co(OH)2", "space_group": "C2/m", "share_of_atoms": 0.167, "formation_energy_eV_per_atom": -1.163}], "energy_above_that_mixture_meV_per_atom": -8}, "measured": ["Measured at 173 K: a = 17.864 Å, b = 7.548 Å and c = 9.751 Å (Vilminot et al., Chemistry of Materials, 2010; COD 4000882). The relaxed volume is 0.1% larger. In the measured cell, the relaxed fractional coordinates put every atom but H within 0.04 Å of its measured place, and every H within 0.26 Å. A measured place of H is often rough, above all where it was found with X-rays, which hardly see H and put it too near the atom that it is bonded to.", "Measured: volume 10.96 Å³/atom (173 K, diffraction)."], "structure": {"cell": {"a": 17.808, "b": 7.582, "c": 9.752}, "sites": [["K", "8b", 0.1928, 0.0462, 0], ["Co", "4a", 0, 0.1976, 0.2626], ["Co", "8b", 0.0862, 0.4663, 0.5472], ["H", "4a", 0, 0.2024, 0.5126], ["H", "4a", 0, 0.4718, 0.7623], ["H", "8b", 0.0868, 0.1734, 0.7061], ["H", "8b", 0.1662, 0.2626, 0.7118], ["S", "4a", 0, 0.1822, 0.9419], ["S", "8b", 0.1755, 0.3031, 0.2751], ["O", "4a", 0, 0.0625, 0.0619], ["O", "4a", 0, 0.0782, 0.8125], ["O", "4a", 0, 0.312, 0.4614], ["O", "4a", 0, 0.4528, 0.1826], ["O", "8b", 0.0682, 0.2932, 0.942], ["O", "8b", 0.1168, 0.1628, 0.2684], ["O", "8b", 0.1239, 0.2353, 0.6506], ["O", "8b", 0.1598, 0.4264, 0.3882], ["O", "8b", 0.1778, 0.3985, 0.142], ["O", "8b", 0.2485, 0.2177, 0.2995]], "relaxed_in": "r²SCAN+U (U = 2.3 eV on Co)", "before_relaxation": {"source": "a measured one from the Crystallography Open Database", "space_group": "Cmc2_1", "cell": {"a": 17.864, "b": 7.548, "c": 9.751}, "sites": [["K", "8b", 0.1929, 0.0458, 0], ["Co", "4a", 0, 0.1993, 0.263], ["Co", "8b", 0.0856, 0.4655, 0.5466], ["H", "4a", 0, 0.207, 0.4863], ["H", "4a", 0, 0.476, 0.7463], ["H", "8b", 0.092, 0.179, 0.6883], ["H", "8b", 0.158, 0.274, 0.6943], ["S", "4a", 0, 0.1828, 0.9414], ["S", "8b", 0.1747, 0.3037, 0.2749], ["O", "4a", 0, 0.0672, 0.0631], ["O", "4a", 0, 0.0749, 0.8145], ["O", "4a", 0, 0.31, 0.4606], ["O", "4a", 0, 0.4541, 0.1825], ["O", "8b", 0.0672, 0.2949, 0.9396], ["O", "8b", 0.1166, 0.1636, 0.2692], ["O", "8b", 0.1237, 0.2342, 0.6496], ["O", "8b", 0.16, 0.4261, 0.3888], ["O", "8b", 0.1761, 0.4, 0.1424], ["O", "8b", 0.2472, 0.2185, 0.2971]]}}, "notes_on_the_results": {"notes": ["DFT reaches this structure both by itself and after a learned potential has taken the relaxation's first steps. No distortion of lower symmetry was looked for, except any that an order of spins or orbitals brings, so the crystal may be unstable against one.", "Through its 6 O, Co1 shares corners with 4 Co (Co–O–Co 120 to 126°) and 4 S. Through its 6 O, Co2 shares an edge with 1 Co, and corners with 2 Co (Co–O–Co 120 to 126°) and 3 S. Through its 4 O, S1 shares corners with 4 Co. Through its 4 O, S2 shares corners with 3 Co. That count leaves out K.", "The relaxed crystal is itself among the listed phases, one from the Materials Project, and the Materials Project or the COD lists a sample in its space group.", "The magnetic order is undecided, since the lowest states are too close to rank with confidence.", "Occupations of the d shells' natural orbitals, out of 1 for each spin, with U = 2.3 eV on Co: Co1, majority 1.00 × 4, 0.99 and minority 1.00, 0.99, 0.10 × 2, 0.03; Co2, majority 1.00 × 4, 0.99 and minority 1.00, 0.99, 0.11, 0.09, 0.03.", "The electrons with a U may settle in several states, and this is the lowest that a search found in this cell.", "The band gap is direct, at a point near k = (0, 0.27, 0). Both edges of the gap belong to the majority spin. The conduction bands are as low at Γ, to within 0.01 eV. Here k is in the reciprocal axes of the conventional cell."]}, "run_times": {"relaxation_and_ground_state": ["The learned potential PET-OMat, first guess at the structure, which DFT may not use (60 atoms): 12 s on 4 vCPUs (Intel Xeon).", "r²SCAN+U single point, 35 runs: from 15 s (60 atoms, 3×3×3 k-mesh, light settings) to 1.9 min (120 atoms, 36 k-points, spin-polarised) on 16 vCPUs, summing to 27 min.", "r²SCAN+U search for the lowest filling of the orbitals, 2 runs (60 atoms, 6 k-points, spin-polarised, light settings): 4.0 to 4.5 min each on 16 vCPUs (AMD EPYC).", "r²SCAN+U search for the lowest filling of the orbitals (60 atoms, 6 k-points, spin-polarised, light settings): 1.8 min on 4 vCPUs (AMD EPYC).", "r²SCAN+U relaxation, 2 runs (60 atoms, spin-polarised, 7 steps): 47 s (12 k-points) and 64 s (3×3×3 k-mesh) on 16 vCPUs (AMD EPYC).", "r²SCAN+U single point with band energies, 2 runs (60 atoms, 72 k-points, spin-polarised): 76 s (bands at 18 k-points) and 1.9 min (bands at 35 k-points) on 16 vCPUs (AMD EPYC).", "Together these used 11 vCPU-hours."]}}